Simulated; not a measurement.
{"molecule": "IrO2", "what": "The cross section and rate for the ionisation of iridium dioxide by electrons, with its polarisability, in the gas", "formula": "IrO2", "about": "Each species is calculated as one molecule in vacuum, in its lowest form found. Molecules are chosen to fill series, and some have never been made.", "series": ["The ions of MO2, in the gas", "The ions of IrOₙ, in the gas", "The ions of IrO2Hₙ, in the gas", "The ions of IrO2Fₙ, in the gas", "The ions of IrO2Clₙ, in the gas", "The ions of IrO2Brₙ, in the gas", "The ions of IrO2Iₙ, in the gas", "The ions of IrO2(OH)ₙ, in the gas"], "method": {"structure": "The lowest form found of the neutral, a doublet, from starts that the learned potential OrbMol-v2 proposed. It was relaxed in ωB97X-D3(BJ), in PySCF.", "cross_section": "The binary-encounter-Bethe (BEB) model of Kim and Rudd (Phys. Rev. A 50, 3954), a formula with no fitted constant, on the binding and kinetic energies of Hartree–Fock orbitals from PySCF 2.15.1. Those are in def2-TZVP. The level with the largest share (98%) of the orbital that ωB97X-D3(BJ)'s ion lacks is moved to ωB97M-V's vertical ionisation energy, as is any that lies above that, and the others keep Hartree–Fock's energies, which are often too deep. The rates depend strongly on those levels, so they're rougher than the peak. It's the total over all the ions that a collision gives, but leaves out excitation followed by autoionisation. Orbitals of like energies are listed together. Atoms beyond Ne have that basis uncontracted, and SBKJC core potentials, after Huo and Kim (Chem. Phys. Lett. 319, 576). Ionisation from those cores is left out.", "on_G₀W₀'s_levels": "The same sum, on ωB97X-D3(BJ)'s orbitals in that basis, with their binding energies from PySCF's G₀W₀ (density-fitted, by analytic continuation), and with no level moved. Each estimates a band of the photoelectron spectrum, without spin–orbit coupling, though beyond about 20 eV a real band often breaks up into satellites. Levels that DFT puts deeper than 40 eV only keep DFT's energies, and are marked so. A level's make-up is Löwdin's, in the free atoms' orbitals. Each spin has levels of its own, which only roughly stand for the ion's multiplets.", "dipole_and_polarisability": "ωB97M-V without its VV10 term, in PySCF, with all electrons in x2c-TZVPPall and diffuse functions. The polarisability is the electronic part alone, from the dipole in small static fields."}, "checks_against_measurements": ["On 1 measured peak cross section of a transition metal's compound, BEB on Hartree–Fock's levels is off by 0.30 Å² (2.0%), but that is too few to judge. BEB on G₀W₀'s levels is off by 9.7%.", "The rates, and the cross sections away from the peak, aren't checked.", "On 23 measured first photoelectron bands of transition metals' compounds (mostly closed shells), G₀W₀ is off by a mean of 0.25 eV (2.6%) and at most 0.7 eV, which passes the limit of 5% that was set beforehand. Their deeper levels aren't checked.", "On 16 measured polarisabilities (of hydrides, halides, three metallocenes and OsO4), ωB97M-V is off by a mean of 0.31 Å³ (3.6%), which passes the limit of 6% that was set beforehand, as do its trends. It had no case like this one, so this counts as unchecked."], "doubts": ["Some of these results are doubtful; see the notes after them."], "vertical_ionisation_energy_eV": {"ωB97M-V": 11.0, "PBE0-D3(BJ)": 11.0, "r²SCAN-D4": 11.02, "B2GP-PLYP-D3(BJ)": 10.49, "CCSD(T)": 10.59}, "Hartree–Fock_orbitals_[binding_eV,kinetic_eV,electrons]": [[11.1, 36.6, 1, "moved to the ionisation energy"], [12.4, 61.0, 2], [12.9, 56.9, 2], [13.2, 57.8, 1], [13.7, 57.1, 2], [13.9, 56.7, 1], [14.8, 72.6, 2], [17.6, 58.0, 2], [18.8, 60.7, 2], [19.3, 67.7, 1], [19.7, 67.6, 1], [33.4, 82.0, 2], [37.9, 82.0, 2], [69.1, 60.3, 5], [71.2, 59.6, 1], [117.0, 45.9, 2], [561.5, 794.6, 4]], "BEB_cross_section_Å²": {"12 eV": 0.0484, "15 eV": 0.573, "20 eV": 1.95, "30 eV": 4.22, "50 eV": 6.3, "70 eV": 6.99, "100 eV": 7.15, "200 eV": 6.17, "500 eV": 3.89, "1000 eV": 2.43}, "its_peak": {"eV": 93, "Å²": 7.16}, "BEB_rate_coefficient_for_Maxwellian_electrons_m³_per_s": {"kT = 2 eV": {"with_the_methods'_highest_and_lowest_ionisation_energies": [8.9e-17]}, "kT = 3 eV": {"with_the_methods'_highest_and_lowest_ionisation_energies": [9.1e-16]}, "kT = 5 eV": {"with_the_methods'_highest_and_lowest_ionisation_energies": [7.1e-15]}, "kT = 10 eV": {"with_the_methods'_highest_and_lowest_ionisation_energies": [4.2e-14]}}, "on_G₀W₀'s_levels": {"G₀W₀_levels_[binding_eV,kinetic_eV,electrons,make-up]": [[10.8, 36.1, 1, "52% Ir 6s, 29% Ir 5d"], [11.2, 60.7, 2, "81% Ir 5d"], [11.9, 60.2, 2, "60% Ir 5d, 38% O 2p"], [12.6, 73.4, 2, "96% O 2p"], [12.8, 59.5, 4, "69% O 2p, 29% Ir 5d"], [15.7, 55.2, 4, "51% O 2p, 48% Ir 5d"], [16.4, 68.6, 1, "63% O 2p, 21% Ir 5d"], [16.7, 68.6, 1, "58% O 2p, 25% Ir 5d"], [28.6, 87.6, 2, "96% O 2s"], [31.0, 77.6, 2, "71% O 2s"], [62.3, 61.1, 4, "100% Ir 5p", "DFT's"], [64.3, 60.0, 2, "96% Ir 5p", "DFT's"], [106.2, 46.9, 2, "98% Ir 5s", "DFT's"], [524.8, 793.9, 4, "100% O 1s", "DFT's"]], "BEB_cross_section_Å²": {"12 eV": 0.121, "15 eV": 0.986, "20 eV": 2.8, "30 eV": 5.36, "50 eV": 7.65, "70 eV": 8.34, "100 eV": 8.43, "200 eV": 7.15, "500 eV": 4.45, "1000 eV": 2.76}, "its_peak": {"eV": 88, "Å²": 8.47}, "BEB_rate_coefficient_for_Maxwellian_electrons_m³_per_s": {"kT = 2 eV": 1.3e-16, "kT = 3 eV": 1.3e-15, "kT = 5 eV": 9.6e-15, "kT = 10 eV": 5.4e-14}, "agreement": "Its first level, at 10.82 eV, is 1% below ωB97M-V's vertical ionisation energy without its spin–orbit shift. Its peak is 18% above that on Hartree–Fock's levels, and its rate at kT = 3 eV is 56% above theirs."}, "in_ωB97M-V": {"dipole_moment_D": 0.49, "mean_polarisability_Å³": 6.06}, "atoms_in_ωB97X-D3(BJ)_Å": "Ir 0.000 0.000 0.000; O 1.579 0.054 0.572; O -1.543 0.340 -0.574", "notes_on_the_results": {"doubts": ["ωB97M-V is 0.41 eV from CCSD(T) for the vertical ionisation energy, so the main value is unsure."]}, "run_times": ["ωB97X-D3(BJ) relaxations of a neutral species, with its vibrations, and its single points in four functionals and with spin–orbit coupling, and its ions at that structure, its Hartree–Fock orbitals and its dipole in small fields, in PySCF (3 atoms): 536 s on 4 vCPUs (AMD EPYC).", "ωB97X-D3(BJ) single points of a neutral and its cation, with the neutral's Hartree–Fock orbitals and G0W0 levels, in PySCF (3 atoms): 17 s on 4 vCPUs (AMD EPYC)."]}